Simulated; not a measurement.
{"formula": "K2Ni2NpSe4", "space_group": "C2/m", "property": "band gap", "method": {"name": "HSE06, without phonons or spin–orbit coupling", "program": "dft"}, "notes": ["HSE06 exaggerates a metal's splitting of the spins, and can make a half-metal of one that really has no such gap, or no moments.", "The calculation keeps the crystal's symmetry, so it could miss a gap that needs orbitals or charges to order, or atoms to pair.", "The remaining notes are on the crystal's structure and ground state.", "A partly filled 5f shell has several states in r²SCAN, and a calculation can end in one that is up to 0.1 eV per atom above the lowest, with another gap and another ranking of the magnetic orders. In our tests, r²SCAN's volumes for metals with moments on uranium, plutonium or americium ran from 6% too small to 15% too large.", "The ground state's moments on neptunium are the spins alone, without the orbital moments that spin–orbit coupling brings. The real moments on neptunium, and their order, may be quite different, and in many such metals they vanish.", "DFT can miss strong correlation in the 5f bands of neptunium, so the real states at the Fermi level may be quite different.", "r²SCAN can give a metal moments that are too large, or that the real one lacks, and can choose the wrong order."], "caution": "Some of these results are doubtful; see the notes after them.", "structure": {"cell": {"a": 15.005, "b": 4.02, "c": 7.96, "beta": 110.48}, "sites": [["K", "4i", 0.1316, 0, 0.5554], ["Ni", "4i", 0.3113, 0, 0.0104], ["Np", "2a", 0, 0, 0], ["Se", "4i", 0.2033, 0, 0.1785], ["Se", "4i", 0.4717, 0, 0.2343]], "relaxed_in": "r²SCAN", "starting_structure": "a calculated one from the Alexandria database"}, "values": {"band_gap_eV": 0.0, "gap_of_one_spin_eV": 2.65}, "ground_state": {"method": "r²SCAN", "program": "dft", "energy_above_hull_meV_per_atom": 34, "band_gap_eV": 0.0, "band_gap_with_spin_orbit_eV": 0.0, "magnetic_order": "ferrimagnetic", "kind_of_order_is_decided_in_this_method": false}, "notes_on_the_results": {"notes": ["It is a half-metal in HSE06: the minority spin has a gap of 2.65 eV, with the Fermi level about 0.6 eV above the gap's lower edge.", "In r²SCAN it is a half-metal too.", "The remaining notes are on the crystal's structure and ground state.", "The magnetic order is undecided, since the lowest states are too close to rank with confidence."], "on_the_method": {"known_error": "In our tests HSE06 and r²SCAN disagreed on which magnets are half-metals, as on Co₂MnSi and Co₂FeSi, and we have no test of one spin's gap against measurement."}}, "run_times": {"this_property": ["HSE06 single point with band energies, 4 runs (9 atoms, 80 k-points, bands at 13 k-points, spin-polarised): 42 min to 3.9 h each on 16 vCPUs, summing to 7.2 h.", "PBEsol+U single point, 3 runs (9 atoms, 12 k-points, spin-polarised): 15 s to 1.7 min each on 4 vCPUs (Intel Xeon), summing to 2.4 min.", "PBEsol+U search for the lowest filling of the orbitals (9 atoms, 12 k-points, spin-polarised, light settings): 29 s on 4 vCPUs (Intel Xeon).", "Together these used 116 vCPU-hours."]}}